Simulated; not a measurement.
{"formula": "BaLaCuSe2S", "space_group": "Cmcm", "property": "orbital make-up of the electronic states", "method": {"name": "r²SCAN+rVV10, with Löwdin's projections of the states", "program": "our DFT code", "known_error": "In our tests on 61 crystals, our DFT code and VASP agreed within 0.05 eV on a centre and 1 point on a share nine times in ten, but another choice of orbitals often changes a share by 10 to 60% of itself, and typically moves a centre by 0.1 eV, or by 0.3 for an early metal's d and 0.7 for a metal's p."}, "notes": ["Our DFT code projects the states on free atoms' orbitals, made orthogonal by Löwdin's method, and our own script averages over energy, so counts and shares are approximate.", "A shell's centre is the mean energy of the middle 80% of its filled states, over all its element's atoms, and its marks are the means around their 10% and 90% points. Its count includes its share of the bonds, so a formally empty shell has one too.", "Energies are from the valence-band top, and states are counted down to −12 eV, or −17 for Ba 5p, La 5d, Se 4p and S 3p. A shell may have gaps between its marks, so its centre is a mean and needn't be a level. Weight in a distant band can pull a mark far out, and the centre too.", "The shares of the highest filled and the lowest empty state are means over any states that are degenerate with them. Those within 0.3 eV can differ, since a flatter band nearby can outweigh that state.", "The rest of the states lies in shells that aren't named, such as most elements' outer s, or in no orbital, as between the atoms. Most metals' empty p shells aren't projected on, so their neighbours' counts and shares take in part of that weight.", "The empty d shell of Ba is projected on for the shares, and not for the counts.", "The d shells of Ba and La are wide enough to take in part of the neighbours' states, so their weight in the filled states can be too high.", "The f shell of La is empty in the free atom, so its count is mixed in from other states, and its weight in the filled states depends much on the projection.", "These states are calculated without spin–orbit coupling, which would split Ba 5p and Se 4p.", "The remaining notes are on the crystal's structure and ground state.", "r²SCAN+rVV10 puts Cu's and Ag's filled d levels too high, so such a compound's gap is typically 0.6 to 1.1 eV too narrow, and can close."], "values": {"filled_shells": {"Ba 5p": {"electrons_per_atom": 6.0, "centre_eV": -12.75, "lower_mark_eV": -13.4, "upper_mark_eV": -11.7}, "La 5d": {"electrons_per_atom": 1.9, "centre_eV": null, "lower_mark_eV": null, "upper_mark_eV": -0.9}, "La 4f": {"electrons_per_atom": 0.2, "centre_eV": -1.4, "lower_mark_eV": -4.0, "upper_mark_eV": -0.3}, "Cu 3d": {"electrons_per_atom": 9.8, "centre_eV": -1.56, "lower_mark_eV": -2.9, "upper_mark_eV": -0.5}, "Se 4p": {"electrons_per_atom": 5.0, "centre_eV": -2.08, "lower_mark_eV": -3.5, "upper_mark_eV": -0.6}, "S 3p": {"electrons_per_atom": 5.0, "centre_eV": -2.93, "lower_mark_eV": -4.3, "upper_mark_eV": -0.8}}, "shares_within_0.3_eV_of_the_valence_band_top_percent": {"Cu 3d": 41, "Se 4p": 33, "S 3p": 16, "La 4f": 3, "La 5d": 3, "Ba 5d": 2, "the rest": 3}, "shares_within_0.3_eV_of_the_conduction_band_bottom_percent": {"La 5d": 47, "Ba 5d": 34, "Cu 3d": 5, "Se 4p": 4, "S 3p": 3, "La 4f": 2, "the rest": 6}, "shares_of_the_highest_filled_state_percent": {"Cu 3d": 38, "Se 4p": 35, "S 3p": 21, "La 4f": 5, "the rest": 1}, "shares_of_the_lowest_empty_state_percent": {"La 5d": 47, "Ba 5d": 35, "Cu 3d": 7, "Se 4p": 3, "S 3p": 3, "the rest": 5}}, "structure": {"cell": {"a": 4.225, "b": 13.765, "c": 10.831}, "sites": [["Ba", "4c", 0, 0.2652, 0.25], ["La", "4a", 0, 0, 0], ["Cu", "4c", 0, 0.5321, 0.25], ["Se", "8f", 0, 0.3573, 0.5712], ["S", "4c", 0, 0.9379, 0.25]], "relaxed_in": "r²SCAN+rVV10", "starting_structure": "a calculated one from the Open Quantum Materials Database"}, "ground_state": {"method": "r²SCAN+rVV10", "program": "our DFT code", "energy_above_hull_meV_per_atom": 2, "magnetic_order": "none"}, "notes_on_the_results": {"notes": ["Part of La 5d lies far down, among the s bands, which pull its lower mark down to −11.8 eV, and can pull its centre too, which comes out at −3.43 eV, so neither is given as a value.", "The highest energy at which Ba 5p holds most of the states is −12.54 eV, with no empty range between that and the next filled states."]}, "run_times": {"this_property": ["Our DFT code, r²SCAN+rVV10 single point with density of states, 2 runs (12 atoms, 108 k-points, 980-point k-mesh for the density of states): 38 to 41 s each on 16 vCPUs (AMD EPYC).", "Of these, the runs added for the analysis of the shells (methods run: r²SCAN+rVV10) used 10 vCPU-minutes.", "Of these, the runs added for the analysis of the band edges (methods run: r²SCAN+rVV10) used 11 vCPU-minutes.", "A calculation may also rest on runs that weren't added for it."]}}